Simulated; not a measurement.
{"formula": "FeCO3", "space_group": "R-3c", "property": "how the gap and the moments change with volume and pressure", "method": {"name": "a calculation under pressure, starting from the crystal as relaxed in revPBE", "program": "our DFT code", "run_in": "revPBE", "as_run": ["Our DFT code calculated the response to pressure, in revPBE."], "in_general": "The crystal is held at 2% less and more volume, or 1% if its gap is narrow, with its shape and atoms relaxed, in the ground state's own method and magnetic order. The gap is that method's own, and not a hybrid's. No slope counts where the two sides differ widely, as when another band edge or spin state takes over. Our DFT code or VASP gives each cell's forces, stress, moments and levels. Our DFT code relaxes the atoms, and our own scripts do so for VASP, whose stress they correct for its cutoff. They also choose the cells and take differences."}, "notes": ["These calculations were built for searches that have targets. A number that is said to meet or count for no target, or not to be judged, is one that we don't rely on."], "caution": "Some of these results are doubtful; see the notes after them.", "values": {"gap's_slope_with_the_logarithm_of_the_volume_in_eV": null, "gap's_slope_with_pressure_in_meV_per_GPa": null, "least_direct_gap's_slope_with_the_logarithm_of_the_volume_in_eV": null, "growth_of_the_moments_for_1%_more_volume_in_%": 0.11, "bulk_modulus_under_hydrostatic_pressure_in_GPa": 81}, "structure": {"cell": {"a": 4.762, "c": 15.821}, "sites": [["Fe", "6b", 0, 0, 0], ["C", "6a", 0, 0, 0.25], ["O", "18e", 0.2731, 0, 0.25]], "relaxed_in": "revPBE", "starting_structure": "a measured one from the Crystallography Open Database"}, "notes_on_the_results": {"notes": ["Our DFT code calculated the response to pressure, in revPBE.", "Under pressure: with 2% less and more volume (steps of 0.02 in ln V), and the shape and atoms relaxed, in the same magnetic order, the pressure changes by +1.73 and −1.51 GPa, which is a bulk modulus of 80.9 GPa. Each 1% of volume changes a by 0.15% and c by 0.52%.", "The revPBE gap changes by −51 meV when squeezed and by +42 meV when stretched. Those make no single slope, as the top of the valence bands moves to another k-point when stretched. The squeezed side alone gives a dE/d ln V of 2.54 eV and the stretched side 2.08, and neither counts for a target.", "The least direct gap changes by −51 meV when squeezed and by +38 meV when stretched. Those make no single slope. The squeezed side alone gives a dE/d ln V of 2.54 eV and the stretched side 1.90, and neither counts for a target.", "The integral of the spin density's size, which is 0.76 μB per atom, changes by −0.24% when squeezed and by +0.21% when stretched, so d ln m/d ln V is 0.11."]}, "run_times": {"this_calculation": ["Our DFT code, revPBE relaxation in a fixed cell, with its SCF unconverged, 5 runs (10 atoms, 432 k-points, spin-polarised): 28 to 36 s each on 16 vCPUs (AMD EPYC), summing to 2.7 min.", "Our DFT code, revPBE relaxation in a fixed cell, 11 runs (10 atoms, 432 k-points, spin-polarised): from 51 s (5 steps) to 8.3 min (10 steps) on 16 vCPUs, summing to 34 min.", "Our DFT code, revPBE single point with band energies, 3 runs (10 atoms, 432 k-points, spin-polarised): from 18 s (bands at 126 k-points) to 51 s (bands at 127 k-points) on 16 vCPUs (AMD EPYC), summing to 1.7 min.", "Together these used 10 vCPU-hours."]}}